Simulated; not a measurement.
{"formula": "ZrTa4Ir5", "space_group": "P4/mmm", "property": "orbital make-up of the electronic states", "method": {"name": "r²SCAN, with Löwdin's projections of the states", "program": "our DFT code", "known_error": "In our tests on 61 crystals, our DFT code and VASP agreed within 0.05 eV on a centre and 1 point on a share nine times in ten, but another choice of orbitals often changes a share by 10 to 60% of itself, and typically moves a centre by 0.1 eV, or by 0.3 for an early metal's d and 0.7 for a metal's p."}, "notes": ["Our DFT code projects the states on free atoms' orbitals, made orthogonal by Löwdin's method, and our own script averages over energy, so counts and shares are approximate.", "A shell's centre is the mean energy of the middle 80% of its filled states, over all its element's atoms, and its marks are the means around their 10% and 90% points. Its count includes its share of the bonds, so a formally empty shell has one too.", "Energies are from the Fermi level, and states are counted down to −12 eV, or −17 for Zr 4d and Ta 5d. A shell may have gaps between its marks, so its centre is a mean and needn't be a level. Weight in a distant band can pull a mark far out, and the centre too.", "Densities of states are of both spins, and are converged to about 5%, except beside narrow peaks and in dips. Those at the Fermi level are averaged over about 0.1 eV, so beside a steep edge they take in its tail.", "The rest of the states lies in shells that aren't named, such as most elements' outer s, or in no orbital, as between the atoms. Most metals' empty p shells aren't projected on, so their neighbours' counts and shares take in part of that weight.", "These states are calculated without spin–orbit coupling, which would split Ir 5d and Ta 5d."], "structure": {"cell": {"a": 2.906, "c": 19.143}, "sites": [["Zr", "1a", 0, 0, 0], ["Ta", "2g", 0, 0, 0.2016], ["Ta", "2g", 0, 0, 0.4007], ["Ir", "1d", 0.5, 0.5, 0.5], ["Ir", "2h", 0.5, 0.5, 0.1068], ["Ir", "2h", 0.5, 0.5, 0.3006]], "relaxed_in": "r²SCAN", "starting_structure": "a calculated one from the Alexandria database"}, "values": {"filled_shells": {"Zr 4d": {"electrons_per_atom": 3.1, "centre_eV": -2.56, "lower_mark_eV": -5.3, "upper_mark_eV": -0.3}, "Ta 5d": {"electrons_per_atom": 3.9, "centre_eV": -3.06, "lower_mark_eV": -5.8, "upper_mark_eV": -0.4}, "Ir 5d": {"electrons_per_atom": 7.9, "centre_eV": -3.4, "lower_mark_eV": -5.5, "upper_mark_eV": -1.3}}, "states_at_the_fermi_level_per_eV_per_atom": 0.77, "mean_states_per_eV_per_atom_in_ranges_from_the_fermi_level": {"−1.5 to 0 eV": 0.8, "−0.3 to 0 eV": 0.81, "0 to 0.3 eV": 0.7, "0 to 1.5 eV": 0.58}, "shares_at_the_fermi_level_percent": {"Ta 5d": 50, "Ir 5d": 26, "Zr 4d": 13, "the rest": 12}, "states_at_the_fermi_level_per_eV_per_atom_of_its_element": {"Zr 4d": 1.0, "Ta 5d": 0.95, "Ir 5d": 0.4}}, "ground_state": {"method": "r²SCAN", "program": "our DFT code", "energy_above_hull_meV_per_atom": 56, "magnetic_order": "none"}, "notes_on_the_results": {"notes": ["Within 1.5 eV of the Fermi level the density of states, per eV and atom and averaged over about 0.1 eV, is highest (0.92) at −0.75 eV. Within 1.5 eV of the Fermi level it is lowest (0.43) at +1.00 eV."]}, "run_times": {"this_property": ["Our DFT code, r²SCAN single point with density of states (10 atoms, 432 k-points, 2,116-point k-mesh for the density of states): 33 s on 16 vCPUs (Intel Xeon)."]}}